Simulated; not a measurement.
{"formula": "Cs2Na2PuS4", "space_group": "C2/m", "property": "orbital make-up of the electronic states", "method": {"name": "r²SCAN+rVV10, with Löwdin's projections of the states", "program": "our DFT code", "known_error": "In our tests on 61 crystals, our DFT code and VASP agreed within 0.05 eV on a centre and 1 point on a share nine times in ten, but another choice of orbitals often changes a share by 10 to 60% of itself, and typically moves a centre by 0.1 eV, or by 0.3 for an early metal's d and 0.7 for a metal's p."}, "notes": ["Our DFT code projects the states on free atoms' orbitals, made orthogonal by Löwdin's method, and our own script averages over energy, so counts and shares are approximate.", "A shell's centre is the mean energy of the middle 80% of its filled states, over all its element's atoms, and its marks are the means around their 10% and 90% points. Its count includes its share of the bonds, so a formally empty shell has one too.", "Energies are from the valence-band top, and states are counted down to −12 eV, or −17 for Cs 5p, Pu 6d and S 3p. A shell may have gaps between its marks, so its centre is a mean and needn't be a level. Weight in a distant band can pull a mark far out, and the centre too.", "In reality the 5f states of Pu are much changed by spin–orbit coupling and by correlation, which are left out, so their figures are only a rough guide.", "The shares of the highest filled and the lowest empty state are means over any states that are degenerate with them. Those within 0.3 eV can differ, since a flatter band nearby can outweigh that state.", "The rest of the states lies in shells that aren't named, such as most elements' outer s, or in no orbital, as between the atoms. Most metals' empty p shells aren't projected on, so their neighbours' counts and shares take in part of that weight.", "The empty d shell of Cs isn't projected on, so the other atoms' shares take in part of that weight.", "The d shell of Pu is wide enough to take in part of the neighbours' states, so its weight in the filled states can be too high.", "These states are calculated without spin–orbit coupling, which would split Cs 5p.", "The remaining notes are on the crystal's structure and ground state.", "A partly filled 5f shell has several states in r²SCAN, and a calculation can end in one that is up to 0.1 eV per atom above the lowest, with another gap and another ranking of the magnetic orders.", "r²SCAN puts the filled 5f levels of plutonium too high and the empty ones too low, so the real gap may be much wider than r²SCAN's.", "With spin–orbit coupling a gap in r²SCAN+rVV10 is usually too narrow, so it needn't be nearer the real one than the gap without.", "r²SCAN+rVV10 can choose the wrong magnetic order, or give one to a crystal that really has none."], "caution": "The crystal's structure or ground state is in some doubt; see the notes after the results.", "values": {"filled_shells": {"Cs 5p": {"electrons_per_atom": 5.9, "centre_eV": -8.04, "lower_mark_eV": -8.3, "upper_mark_eV": -7.8}, "Pu 6d": {"electrons_per_atom": 2.3, "centre_eV": null, "lower_mark_eV": null, "upper_mark_eV": -1.2}, "Pu 5f": {"electrons_per_atom": 5.0, "centre_eV": -1.06, "lower_mark_eV": -1.8, "upper_mark_eV": -0.2}, "S 3p": {"electrons_per_atom": 4.9, "centre_eV": -1.23, "lower_mark_eV": -2.3, "upper_mark_eV": -0.4}}, "shares_within_0.3_eV_of_the_valence_band_top_percent": {"S 3p": 62, "Pu 5f": 34, "the rest": 3}, "shares_within_0.3_eV_of_the_conduction_band_bottom_percent": {"Pu 5f": 79, "S 3p": 17, "Pu 6d": 1, "the rest": 3}, "shares_of_the_highest_filled_state_percent": {"S 3p": 51, "Pu 5f": 46, "the rest": 2}, "shares_of_the_lowest_empty_state_percent": {"Pu 5f": 83, "S 3p": 13, "the rest": 4}}, "structure": {"cell": {"a": 15.885, "b": 4.287, "c": 7.988, "beta": 110.06}, "sites": [["Cs", "4i", 0.1363, 0, 0.5582], ["Na", "4i", 0.321, 0, 0.0289], ["Pu", "2a", 0, 0, 0], ["S", "4i", 0.1809, 0, 0.1632], ["S", "4i", 0.4933, 0, 0.2184]], "relaxed_in": "r²SCAN+rVV10", "starting_structure": "a calculated one from the Alexandria database"}, "ground_state": {"method": "r²SCAN+rVV10", "program": "our DFT code", "energy_above_hull_meV_per_atom": 35, "magnetic_order": "antiferromagnetic"}, "notes_on_the_results": {"notes": ["Part of Pu 6d lies far down, among the s bands, which pull its lower mark down to −11.2 eV, and can pull its centre too, which comes out at −3.77 eV, so neither is given as a value.", "The highest energy at which Cs 5p holds most of the states is −7.69 eV, and the next band begins 4.95 eV above that.", "The remaining notes are on the crystal's structure and ground state.", "The ground state's moments on plutonium are the spins alone, without the orbital moments that spin–orbit coupling brings. The real moments on plutonium, and their order, may be quite different, or they may vanish."]}, "run_times": {"this_property": ["Our DFT code, r²SCAN+rVV10 single point with density of states (18 atoms, 4×4×4 k-mesh, 448-point k-mesh for the density of states, spin-polarised): 3.9 min on 16 vCPUs (Intel Xeon)."]}}